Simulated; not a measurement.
{"material": "amorphous Si₆₂Al₁₈P₁₃Mg₇ oxide", "family": "silicate glasses and oxynitrides", "design": {"base": "Si", "second": "Al", "second_percent": 18, "third": "Mg", "third_percent": 7, "fourth": "P", "fourth_percent": 13, "nitrogen": 0}, "nominal_atomic_percent": {"Al": 6.2, "Mg": 2.41, "O": 65.58, "P": 4.48, "Si": 21.34}, "method": "One cell of this glass, which learned potentials quenched from the melt and DFT then relaxed. One cell's values scatter about the glass's. Springs kept the hot anions from pairing. So fast a quench leaves more disorder than a real glass has, and the composition may really crystallise or unmix. VASP then calculated the cells in r²SCAN+rVV10 at one k-point, without spin. A cell counts as relaxed if no force is over 0.15 eV/Å. A learned potential proposes how the ions follow a strain or a field, and directions in which it slides are pinned. That can leave one cell's modulus a fifth too high. The moduli are Voigt's averages, an upper bound. Neighbours are counted within 1.32 times the cation's usual distance to its three nearest anions, and their means are over the cations. The mean bond length averages each kind of bond's median. The formation energy is from the elements' crystals and molecules, whose runs had their own cutoff and k-meshes, with no correction. The electrons' responses are plain r²SCAN's. The spectrum is of independent electrons on a finer mesh, with the empty bands raised by HSE06's shift. Tauc's line is fitted where α is 30,000 to 200,000 per cm, and no gap is given where it ends well below the cells' lowest transitions. The index is at 633 nm, from ε∞ in a finite field, with that spectrum's dispersion.", "check_against_measurements": {"summary": "Against measurements on dense films and bulk glasses of oxides and oxynitrides, this method's mean error, and its root-mean-square error in a change, were: density 1% low and 5% (45 cases); Young's modulus 18% low and 21% (29 cases); index 1% high and 3% (34 cases); dielectric constant κ 3% low and 37% (76 cases); Tauc gap 13% low and 23% (31 cases, and 1 with no value). Over amorphous materials of all sorts, they were 1% high and 2% for 50 bond lengths, and 1% high and 13% for 53 coordination numbers. No formation energy or thermal conductivity was compared.", "properties": {"density": {"bar": "met", "least_change_taken_as_resolved": "12%"}, "Young's modulus": {"bar": "missed, with an error in a change of 21% (23% among films), against a bar of 11% and 64% for predicting no change", "least_change_taken_as_resolved": "26%"}, "refractive index": {"bar": "missed, with an error in a change of 4.1% among films, against a bar of 3.5% and 19% for predicting no change", "least_change_taken_as_resolved": "7%"}, "dielectric constant κ": {"bar": "missed, with an error in a change of 37% (45% among films), against a bar of 15% and 90% for predicting no change", "least_change_taken_as_resolved": "57%"}, "Tauc gap": {"bar": "missed, with an error in a change of 23%, against a bar of 9% and 39% for predicting no change", "least_change_taken_as_resolved": "26%"}, "mean bond length": {"bar": "missed, with an error in a change of 2.7% among films, against a bar of 2% and 22% for predicting no change", "least_change_taken_as_resolved": "4%"}, "mean coordination number": {"bar": "missed, with an error in a change of 13% (15% among films), against a bar of 10% and 69% for predicting no change", "least_change_taken_as_resolved": "17%"}}}, "atoms_in_the_cell": {"Al": 7, "Mg": 2, "O": 67, "P": 5, "Si": 21}, "density_g_per_cm3": 2.461, "youngs_modulus_gpa": 78.12, "mean_coordination": 4.143, "mean_bond_length_angstrom": 1.679, "formation_energy_ev_per_atom": -2.926, "bulk_modulus_gpa": 39.311, "shear_modulus_gpa": 33.419, "failures": [], "structure_from_the_learned_potential": {"cubic_cell_side_angstrom": 11.153, "positions_angstrom": {"Al": [[6.345, 7.371, 7.09], [6.713, 2.11, 1.375], [2.571, 1.08, 3.415], [8.792, 1.081, 6.006], [5.866, 7.247, 10.078], [3.503, 0.64, 9.684], [9.46, 3.954, 0.032]], "Mg": [[4.182, 9.278, 9.324], [10.092, 2.149, 3.692]], "O": [[10.273, 6.4, 4.633], [9.083, 8.88, 9.088], [4.08, 7.289, 10.442], [8.142, 4.928, 0.704], [10.867, 4.961, 10.727], [8.309, 1.533, 0.908], [3.744, 3.671, 1.683], [2.567, 1.765, 8.659], [5.538, 7.958, 8.524], [10.38, 3.162, 1.368], [1.286, 2.206, 6.406], [9.643, 4.796, 6.441], [4.186, 10.525, 10.929], [2.889, 4.061, 7.229], [0.836, 5.031, 5.822], [9.927, 7.977, 6.721], [8.207, 2.188, 4.772], [5.73, 5.459, 1.438], [4.89, 9.603, 2.13], [6.783, 1.797, 8.981], [10.445, 3.978, 4.159], [5.306, 6.557, 5.964], [6.771, 0.228, 6.838], [6.362, 5.576, 10.209], [3.018, 0.401, 1.893], [7.197, 8.757, 6.505], [4.343, 0.78, 4.174], [7.425, 4.66, 5.056], [10.411, 1.014, 5.28], [5.681, 0.793, 1.527], [8.261, 10.683, 5.052], [6.279, 3.35, 0.173], [0.92, 5.052, 8.511], [8.947, 10.159, 0.198], [2.401, 6.672, 6.988], [1.521, 2.723, 0.402], [1.664, 0.222, 4.64], [0.814, 1.849, 2.691], [9.485, 11.135, 2.664], [3.144, 6.181, 1.436], [4.333, 5.438, 3.692], [3.114, 4.63, 10.516], [7.094, 8.258, 10.813], [3.899, 1.989, 10.775], [9.869, 8.895, 4.137], [6.951, 3.172, 2.761], [5.764, 9.926, 4.671], [5.743, 7.582, 3.516], [7.574, 3.65, 7.497], [5.568, 2.89, 4.975], [1.5, 6.657, 10.374], [0.948, 8.164, 5.298], [0.549, 8.774, 8.457], [10.875, 0.874, 0.623], [2.721, 9.181, 6.947], [10.406, 6.733, 9.115], [0.698, 10.912, 7.087], [4.793, 0.007, 8.551], [7.154, 10.462, 9.384], [8.988, 3.179, 9.737], [7.634, 6.237, 7.318], [7.533, 9.387, 2.877], [3.387, 7.716, 4.713], [3.95, 1.864, 6.431], [2.435, 10.343, 9.202], [3.05, 2.746, 4.224], [9.037, 1.51, 7.647]], "P": [[10.564, 4.987, 5.222], [0.352, 5.844, 9.706], [0.389, 2.154, 1.259], [4.25, 2.081, 4.913], [6.651, 4.803, 0.34]], "Si": [[8.814, 9.992, 3.624], [7.04, 3.242, 4.338], [9.322, 0.326, 1.025], [1.807, 5.204, 7.125], [10.531, 7.916, 5.225], [4.23, 5.159, 2.119], [8.161, 2.544, 8.529], [3.014, 6.208, 10.967], [5.936, 9.16, 3.237], [10.238, 8.163, 8.295], [6.851, 10.108, 5.818], [3.147, 3.213, 0.221], [2.649, 2.44, 7.259], [2.408, 7.943, 5.952], [7.967, 4.889, 6.584], [8.027, 9.409, 10.207], [6.343, 0.344, 8.468], [4.734, 6.802, 4.513], [1.6, 9.892, 7.933], [4.419, 10.973, 1.318], [0.772, 0.777, 5.826]]}}, "structure_relaxed_by_dft": {"cubic_cell_side_angstrom": 11.149, "positions_angstrom": {"Al": [[6.348, 7.369, 7.093], [6.707, 2.113, 1.376], [2.567, 1.076, 3.414], [8.788, 1.082, 6.007], [5.861, 7.245, 10.072], [3.504, 0.637, 9.68], [9.459, 3.954, 0.038]], "Mg": [[4.18, 9.272, 9.325], [10.079, 2.156, 3.69]], "O": [[10.273, 6.398, 4.628], [9.084, 8.883, 9.08], [4.076, 7.278, 10.433], [8.138, 4.924, 0.708], [10.862, 4.947, 10.712], [8.307, 1.543, 0.916], [3.744, 3.662, 1.685], [2.564, 1.764, 8.66], [5.539, 7.963, 8.521], [10.385, 3.162, 1.371], [1.281, 2.202, 6.407], [9.64, 4.795, 6.429], [4.195, 10.518, 10.922], [2.893, 4.061, 7.214], [0.833, 5.036, 5.822], [9.923, 7.973, 6.714], [8.203, 2.192, 4.777], [5.73, 5.447, 1.442], [4.878, 9.598, 2.134], [6.777, 1.801, 8.981], [10.45, 3.976, 4.156], [5.313, 6.551, 5.969], [6.768, 0.234, 6.836], [6.358, 5.578, 10.215], [3.016, 0.41, 1.887], [7.191, 8.757, 6.498], [4.342, 0.776, 4.176], [7.416, 4.666, 5.053], [10.402, 1.014, 5.273], [5.681, 0.791, 1.529], [8.255, 10.689, 5.047], [6.275, 3.35, 0.175], [0.923, 5.054, 8.505], [8.944, 10.166, 0.188], [2.401, 6.679, 6.985], [1.525, 2.708, 0.412], [1.668, 0.221, 4.642], [0.812, 1.843, 2.695], [9.483, 11.14, 2.662], [3.144, 6.176, 1.441], [4.342, 5.425, 3.698], [3.11, 4.623, 10.518], [7.089, 8.257, 10.806], [3.906, 1.983, 10.766], [9.861, 8.898, 4.134], [6.934, 3.169, 2.764], [5.756, 9.929, 4.67], [5.75, 7.577, 3.519], [7.58, 3.643, 7.489], [5.563, 2.879, 4.985], [1.493, 6.643, 10.37], [0.95, 8.168, 5.29], [0.559, 8.757, 8.448], [10.874, 0.88, 0.619], [2.724, 9.191, 6.941], [10.406, 6.728, 9.111], [0.682, 10.898, 7.08], [4.785, 0.007, 8.542], [7.151, 10.463, 9.374], [8.983, 3.173, 9.745], [7.641, 6.242, 7.325], [7.524, 9.397, 2.872], [3.397, 7.711, 4.711], [3.942, 1.854, 6.424], [2.429, 10.345, 9.205], [3.056, 2.746, 4.217], [9.037, 1.499, 7.651]], "P": [[10.564, 4.988, 5.216], [0.347, 5.834, 9.699], [0.392, 2.151, 1.266], [4.247, 2.076, 4.912], [6.65, 4.801, 0.341]], "Si": [[8.807, 9.997, 3.621], [7.031, 3.243, 4.343], [9.32, 0.332, 1.02], [1.811, 5.207, 7.119], [10.529, 7.915, 5.217], [4.231, 5.15, 2.124], [8.162, 2.541, 8.531], [3.006, 6.202, 10.967], [5.928, 9.157, 3.237], [10.238, 8.158, 8.291], [6.846, 10.112, 5.816], [3.149, 3.202, 0.223], [2.648, 2.44, 7.257], [2.41, 7.951, 5.945], [7.966, 4.892, 6.583], [8.024, 9.408, 10.196], [6.334, 0.35, 8.464], [4.741, 6.791, 4.516], [1.597, 9.892, 7.933], [4.417, 10.968, 1.316], [0.765, 0.772, 5.823]]}}, "run_times": ["melt and quench on the learned potential PET-MAD-S 1.6 (with VASP's single points, to correct its pressure), 6 runs (96 to 102 atoms): 4,620 to 5,159 s each on 4 vCPUs (AMD EPYC).", "r²SCAN+rVV10 relaxation in VASP, 6 runs (96 to 102 atoms): 209 to 769 s each on 16 vCPUs (AMD EPYC, Intel Xeon).", "r²SCAN response to a field in VASP, 4 runs (98 to 102 atoms): 731 to 1,572 s each on 16 vCPUs (AMD EPYC, Intel Xeon).", "r²SCAN+rVV10 force constants in VASP, 4 runs (98 to 102 atoms): 478 to 1,197 s each on 16 vCPUs (AMD EPYC, Intel Xeon).", "r²SCAN+rVV10 elastic constants in VASP, 6 runs (96 to 102 atoms): 720 to 1,066 s each on 16 vCPUs (AMD EPYC, Intel Xeon).", "HSE06 levels in VASP, 4 runs (98 to 102 atoms): 119 to 147 s each on 16 vCPUs (AMD EPYC, Intel Xeon).", "r²SCAN optical spectrum in VASP, 4 runs (98 to 102 atoms): 397 to 749 s each on 16 vCPUs (AMD EPYC, Intel Xeon).", "r²SCAN response to a field in VASP (again, by damped steps, as the Born charges had missed their sum rule), 2 runs (99 to 102 atoms): 2,316 to 2,461 s each on 16 vCPUs (AMD EPYC)."]}